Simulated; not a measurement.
{"material": "amorphous Be₀.₆Nb₀.₄O₁.₆ on GaN", "family": "amorphous insulators on GaN and silicon carbide", "design": {"channel": "GaN", "host": "Be", "guest": "Nb", "share": 0.4, "nitrogen": 0}, "what": "one cell of amorphous Be₀.₆Nb₀.₄O₁.₆", "formula": "Be27Nb18O72", "method": "Quenched from the melt with the learned potential PET-MAD, which also gave the vibrations, and relaxed with its cell in r²SCAN (our DFT code). The gap with vibrations is from one snapshot, so its difference from the gap at rest is noisy. A gap is at Γ. It passes over one filled level for every 20 anions, and up to as many empty ones that are spread over fewer than ten atoms. The optical permittivity is from r²SCAN in VASP.", "check_against_measurements": {"summary": "Barriers for holes were compared with 18 photoemission values from three groups, mostly of simple oxides on GaN. A change of insulator within one group's values was 0.63 eV off, against 1.03 eV for predicting no change, but among the metal oxides alone it was hardly better than predicting no change. Barriers for electrons failed the same check (1.6 eV off, no better than no change), and oxynitrides, the interface's own dipole and the other properties are unchecked.", "properties": {"barrier for holes": {"bar": "missed, with an error in a change of 0.63 eV, where 0.5 was allowed and predicting no change gives 1.03", "least_change_taken_as_resolved": "0.65 eV"}}, "failed": {"barrier for electrons": "an error in a change of 1.63 eV, against a bar of 0.50 and 1.60 for predicting no change"}}, "known_limit": "Against 12 measured cases on GaN and SiC, ten of this method's conduction edges were within about 0.8 eV, as often high as low. MgO's was about 3 eV too low, and that of an oxide of Al and Ti 1.5 eV too high. So a change in the barrier for electrons between insulators was no better than predicting none.", "caveats": ["By our own rule, a cell is partly crystallised if its cations' strongest Bragg peak is over half a perfect crystal's. Glassy ones have 0.15 to 0.4 of it, and some lie between.", "The hybrid's gaps of these glasses can miss those of real films by about 2 eV either way. Silica's is 9.9 eV against a measured 8.9 (Afanas'ev and Stesmans, 2000), and MgO's barriers on GaN are 2.3 eV for holes and 0.1 for electrons, against a measured 1.2 and 2.8 (Supardan and colleagues, 2019)."], "quench_ps": 15.3, "partly_crystallised": false, "density_g_cm3": 3.369, "optical_permittivity_zz": 3.429, "gap_ev": {"r2scan": 3.66, "hse06": 4.721, "dielectric_dependent_pbe0": 5.881, "dielectric_dependent_pbe0_with_vibrations": 5.861}, "cations": {"Be": {"anions_around": 3.63, "median_bond_angstrom": 1.619}, "Nb": {"anions_around": 5.611, "median_bond_angstrom": 1.956}}, "largest_force_left_ev_angstrom": 0.039, "structure_from_learned_potential": {"lattice_angstrom": [[11.569, 0.0, 0.0], [0.0, 11.569, 0.0], [0.0, 0.0, 11.569]], "sites_fractional": [["O", 0.0338, 0.6285, 0.5856], ["Be", 0.1577, 0.0953, 0.1978], ["O", 0.6717, 0.7853, 0.1915], ["O", 0.23, 0.2153, 0.5154], ["Be", 0.9101, 0.711, 0.1611], ["O", 0.9332, 0.544, 0.9706], ["Nb", 0.6656, 0.5943, 0.7186], ["Nb", 0.9257, 0.0432, 0.1636], ["Nb", 0.7477, 0.2782, 0.0389], ["O", 0.8224, 0.9314, 0.1859], ["O", 0.8492, 0.7565, 0.0486], ["Be", 0.8545, 0.9092, 0.4969], ["O", 0.4741, 0.4585, 0.45], ["Nb", 0.8732, 0.6999, 0.8989], ["O", 0.6615, 0.566, 0.5526], ["O", 0.3465, 0.1028, 0.959], ["Be", 0.2194, 0.0588, 0.9569], ["Be", 0.0389, 0.0116, 0.9144], ["O", 0.49, 0.8553, 0.859], ["Nb", 0.4762, 0.3567, 0.7271], ["O", 0.847, 0.654, 0.691], ["O", 0.469, 0.8881, 0.3127], ["O", 0.0274, 0.4511, 0.7732], ["O", 0.784, 0.4215, 0.119], ["O", 0.7901, 0.452, 0.7057], ["Nb", 0.9416, 0.5034, 0.652], ["O", 0.1804, 0.0186, 0.5607], ["O", 0.4104, 0.2985, 0.856], ["Nb", 0.6017, 0.1022, 0.6843], ["O", 0.6352, 0.0969, 0.5267], ["O", 0.0759, 0.2072, 0.1475], ["Nb", 0.9943, 0.2077, 0.8017], ["O", 0.0016, 0.3196, 0.9405], ["O", 0.766, 0.9585, 0.4102], ["O", 0.1642, 0.954, 0.8675], ["O", 0.5789, 0.4757, 0.7831], ["O", 0.6335, 0.2667, 0.7025], ["Be", 0.0877, 0.6557, 0.4588], ["Nb", 0.338, 0.3689, 0.4994], ["O", 0.6581, 0.5377, 0.2956], ["O", 0.1793, 0.7616, 0.4548], ["Nb", 0.5716, 0.5851, 0.4194], ["Be", 0.0637, 0.2301, 0.0195], ["Be", 0.8454, 0.9704, 0.7536], ["O", 0.9395, 0.0532, 0.8241], ["Be", 0.9931, 0.4476, 0.9014], ["Be", 0.9949, 0.5359, 0.2617], ["Nb", 0.1351, 0.8611, 0.1377], ["O", 0.7134, 0.0124, 0.746], ["O", 0.4288, 0.1247, 0.1975], ["O", 0.9688, 0.3984, 0.5334], ["O", 0.3326, 0.3021, 0.349], ["Be", 0.3613, 0.0586, 0.0879], ["O", 0.8857, 0.9398, 0.6241], ["O", 0.2008, 0.4423, 0.4942], ["Be", 0.4473, 0.7613, 0.7769], ["Be", 0.7499, 0.8494, 0.096], ["O", 0.6319, 0.2356, 0.3078], ["O", 0.2252, 0.1305, 0.3025], ["O", 0.4606, 0.9538, 0.0874], ["O", 0.8724, 0.8392, 0.8082], ["Be", 0.5677, 0.1643, 0.2071], ["Be", 0.4842, 0.9935, 0.2216], ["O", 0.3136, 0.7415, 0.785], ["Be", 0.7578, 0.5183, 0.2135], ["Be", 0.9852, 0.1992, 0.3852], ["O", 0.0755, 0.3043, 0.351], ["O", 0.8879, 0.1435, 0.3037], ["O", 0.1052, 0.1376, 0.9355], ["O", 0.3734, 0.4519, 0.6567], ["Nb", 0.9562, 0.7838, 0.647], ["O", 0.4129, 0.0944, 0.4163], ["Nb", 0.6459, 0.8723, 0.3193], ["O", 0.8745, 0.2525, 0.6981], ["Be", 0.0577, 0.3207, 0.2177], ["Be", 0.2016, 0.2375, 0.3758], ["O", 0.4163, 0.6665, 0.3912], ["O", 0.4249, 0.2449, 0.6037], ["O", 0.8763, 0.5899, 0.206], ["O", 0.7264, 0.6455, 0.8723], ["O", 0.997, 0.168, 0.5112], ["Be", 0.9109, 0.489, 0.0973], ["O", 0.3363, 0.8925, 0.5204], ["Be", 0.7575, 0.3222, 0.7463], ["Be", 0.9093, 0.2619, 0.5592], ["O", 0.2567, 0.8227, 0.2381], ["Be", 0.1915, 0.8786, 0.5549], ["O", 0.5453, 0.6963, 0.7129], ["Be", 0.1162, 0.1436, 0.5703], ["O", 0.6912, 0.9189, 0.9961], ["O", 0.0627, 0.9932, 0.2407], ["O", 0.1161, 0.8328, 0.6671], ["O", 0.0134, 0.4359, 0.1727], ["Be", 0.4325, 0.1754, 0.8979], ["O", 0.4519, 0.0322, 0.6683], ["O", 0.1095, 0.1962, 0.7036], ["Nb", 0.5488, 0.9646, 0.9512], ["O", 0.053, 0.5537, 0.3752], ["O", 0.612, 0.2142, 0.0837], ["O", 0.9216, 0.792, 0.4895], ["O", 0.1783, 0.7769, 0.0026], ["Nb", 0.1744, 0.7946, 0.835], ["O", 0.0265, 0.7589, 0.1932], ["O", 0.6163, 0.0308, 0.2514], ["Be", 0.3559, 0.1652, 0.3055], ["O", 0.2246, 0.0189, 0.0981], ["O", 0.8571, 0.1604, 0.0607], ["Be", 0.0756, 0.4285, 0.4366], ["O", 0.0354, 0.6997, 0.8248], ["O", 0.547, 0.1105, 0.867], ["O", 0.6221, 0.7527, 0.4241], ["Nb", 0.3417, 0.0778, 0.55], ["O", 0.7533, 0.3073, 0.8864], ["Nb", 0.7274, 0.1464, 0.3947], ["Nb", 0.333, 0.7995, 0.3838], ["O", 0.0043, 0.9582, 0.0353], ["O", 0.7973, 0.2565, 0.4798]]}, "structure_after_r2scan": {"lattice_angstrom": [[11.335, -0.014, 0.013], [-0.014, 11.288, -0.013], [0.013, -0.013, 11.817]], "sites_fractional": [["O", 0.0375, 0.6254, 0.5924], ["Be", 0.1568, 0.0966, 0.1985], ["O", 0.6603, 0.7787, 0.1817], ["O", 0.2252, 0.218, 0.5119], ["Be", 0.9011, 0.7192, 0.1567], ["O", 0.9341, 0.5466, 0.9711], ["Nb", 0.6661, 0.6005, 0.7122], ["Nb", 0.9234, 0.0361, 0.1661], ["Nb", 0.7439, 0.2736, 0.0341], ["O", 0.8226, 0.9138, 0.1944], ["O", 0.8441, 0.7595, 0.0423], ["Be", 0.8686, 0.9025, 0.4925], ["O", 0.4813, 0.4451, 0.4586], ["Nb", 0.8722, 0.7005, 0.8978], ["O", 0.6667, 0.5638, 0.5526], ["O", 0.3606, 0.0991, 0.9657], ["Be", 0.2265, 0.0588, 0.9601], ["Be", 0.0414, 0.0156, 0.9156], ["O", 0.4929, 0.8597, 0.8673], ["Nb", 0.4677, 0.3603, 0.7258], ["O", 0.8474, 0.6551, 0.69], ["O", 0.4725, 0.8844, 0.3169], ["O", 0.0268, 0.4341, 0.7778], ["O", 0.7783, 0.4208, 0.1116], ["O", 0.7889, 0.4524, 0.7126], ["Nb", 0.9437, 0.4996, 0.6574], ["O", 0.1806, 0.017, 0.5623], ["O", 0.4009, 0.304, 0.8546], ["Nb", 0.602, 0.1011, 0.6813], ["O", 0.6329, 0.0975, 0.5251], ["O", 0.0754, 0.2081, 0.1481], ["Nb", 0.0009, 0.218, 0.8002], ["O", 0.9973, 0.3197, 0.9493], ["O", 0.7742, 0.9533, 0.4116], ["O", 0.1712, 0.9531, 0.8717], ["O", 0.5694, 0.4854, 0.7775], ["O", 0.6293, 0.2712, 0.6994], ["Be", 0.0538, 0.6814, 0.4565], ["Nb", 0.33, 0.3699, 0.5008], ["O", 0.6534, 0.5245, 0.2942], ["O", 0.1754, 0.7691, 0.4537], ["Nb", 0.5745, 0.5752, 0.42], ["Be", 0.0647, 0.2297, 0.0222], ["Be", 0.853, 0.9737, 0.7495], ["O", 0.9452, 0.0584, 0.8226], ["Be", 0.9937, 0.4465, 0.9047], ["Be", 0.9845, 0.545, 0.2611], ["Nb", 0.1419, 0.8555, 0.1369], ["O", 0.7199, 0.0142, 0.7391], ["O", 0.4286, 0.1253, 0.2039], ["O", 0.9673, 0.3989, 0.5366], ["O", 0.328, 0.3081, 0.3494], ["Be", 0.3647, 0.0582, 0.0963], ["O", 0.8925, 0.9337, 0.6205], ["O", 0.196, 0.4526, 0.4862], ["Be", 0.4544, 0.769, 0.7791], ["Be", 0.7412, 0.8486, 0.0931], ["O", 0.6345, 0.2381, 0.3031], ["O", 0.2215, 0.1305, 0.3041], ["O", 0.4604, 0.95, 0.0962], ["O", 0.882, 0.843, 0.8071], ["Be", 0.5689, 0.1649, 0.2067], ["Be", 0.4853, 0.9897, 0.2264], ["O", 0.322, 0.734, 0.7901], ["Be", 0.749, 0.517, 0.2065], ["Be", 0.9805, 0.2004, 0.3867], ["O", 0.0684, 0.3088, 0.3502], ["O", 0.8888, 0.1398, 0.3023], ["O", 0.114, 0.1423, 0.9357], ["O", 0.363, 0.4556, 0.6534], ["Nb", 0.9677, 0.782, 0.6548], ["O", 0.4127, 0.0981, 0.4184], ["Nb", 0.6554, 0.8658, 0.3124], ["O", 0.8751, 0.2489, 0.696], ["Be", 0.053, 0.3233, 0.2188], ["Be", 0.1967, 0.2417, 0.3739], ["O", 0.4164, 0.6569, 0.3965], ["O", 0.4186, 0.241, 0.6089], ["O", 0.8649, 0.5956, 0.2005], ["O", 0.7233, 0.6497, 0.8684], ["O", 0.995, 0.1646, 0.5098], ["Be", 0.908, 0.4916, 0.096], ["O", 0.3433, 0.8895, 0.5194], ["Be", 0.7555, 0.3192, 0.7473], ["Be", 0.9063, 0.2589, 0.5597], ["O", 0.2602, 0.8161, 0.2387], ["Be", 0.1966, 0.8747, 0.5533], ["O", 0.5525, 0.7145, 0.7054], ["Be", 0.115, 0.1436, 0.5695], ["O", 0.6904, 0.9339, 0.002], ["O", 0.0639, 0.9873, 0.2384], ["O", 0.1291, 0.8309, 0.6722], ["O", 0.0099, 0.442, 0.1749], ["Be", 0.4356, 0.1823, 0.8973], ["O", 0.4527, 0.0234, 0.6681], ["O", 0.1164, 0.1992, 0.7023], ["Nb", 0.5433, 0.9761, 0.9579], ["O", 0.0313, 0.5653, 0.3777], ["O", 0.6053, 0.205, 0.0787], ["O", 0.9461, 0.7856, 0.4881], ["O", 0.1833, 0.7709, 0.0025], ["Nb", 0.1817, 0.7902, 0.8389], ["O", 0.0259, 0.754, 0.1861], ["O", 0.6209, 0.0291, 0.2534], ["Be", 0.3546, 0.1679, 0.3094], ["O", 0.2264, 0.02, 0.0991], ["O", 0.8534, 0.1562, 0.0667], ["Be", 0.0666, 0.4401, 0.4346], ["O", 0.0391, 0.6931, 0.8209], ["O", 0.5488, 0.1158, 0.8595], ["O", 0.6319, 0.7447, 0.4151], ["Nb", 0.3438, 0.0763, 0.5506], ["O", 0.7527, 0.2988, 0.884], ["Nb", 0.7248, 0.1444, 0.3938], ["Nb", 0.3345, 0.7949, 0.3857], ["O", 0.0033, 0.9608, 0.035], ["O", 0.7973, 0.2582, 0.4757]]}, "run_times": ["r²SCAN and HSE06 on the channel's crystal in our DFT code (4 atoms): 11 s on 16 vCPUs (Intel Xeon).", "melt, quench and vibrations of the glass with PET-MAD, 6 runs (117 atoms): 2,895 to 3,634 s each on 4 vCPUs (AMD EPYC).", "r²SCAN relaxation of the glass in our DFT code, 6 runs (117 atoms): 125 to 491 s each on 16 vCPUs (AMD EPYC).", "levels of the glass in our DFT code, once with HSE06 and twice with dielectric-dependent PBE0, 6 runs (117 atoms): 231 to 994 s each on 16 vCPUs (AMD EPYC, Intel Xeon).", "melt and quench of the insulator on the channel with PET-MAD, 10 runs (307 atoms): 1,601 to 3,157 s each on 16 vCPUs (AMD EPYC).", "r²SCAN relaxation of the stack in our DFT code, 10 runs (397 atoms): 401 to 808 s each on 16 vCPUs (AMD EPYC)."]}